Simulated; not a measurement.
{"formula": "Li2In2GeSe6", "space_group": "Cc", "property": "relaxed structure and ground state", "method": {"name": "PBEsol", "program": "dft", "in_general": "The crystal is relaxed with density functional theory in a plane-wave PAW code, using PBEsol, a GGA functional, with spin. DFT starts from a learned potential's guess (PET-MAD or PET-OMat) where that lies near the starting structure, and from the starting structure too where the guess goes far. A few collinear magnetic orders are tried wherever a moment survives, and the relaxation keeps the starting symmetry unless such an order lowers it. All this is at 0 K, for perfectly ordered crystals, without zero-point energy, spin–orbit coupling, a Hubbard U or long-range dispersion forces."}, "values": {"volume_Å3_per_atom": 25.45, "density_g_per_cm3": 4.69, "formation_energy_eV_per_atom": -0.669, "band_gap_eV": 1.17, "least_direct_gap_eV": 1.17, "magnetic_order": "none"}, "structure": {"cell": {"a": 12.669, "b": 7.463, "c": 12.626, "beta": 110.3}, "sites": [["Li", "4a", 0, 0.0995, 0], ["Li", "4a", 0.2163, 0.2968, 0.6742], ["In", "4a", 0.0288, 0.4065, 0.3191], ["In", "4a", 0.3487, 0.0708, 0.0142], ["Ge", "4a", 0.2794, 0.2328, 0.2544], ["Se", "4a", 0.0227, 0.2548, 0.5022], ["Se", "4a", 0.1968, 0.2639, 0.0584], ["Se", "4a", 0.2051, 0.9766, 0.3084], ["Se", "4a", 0.2386, 0.4836, 0.3462], ["Se", "4a", 0.4011, 0.2293, 0.6269], ["Se", "4a", 0.4752, 0.2483, 0.3035]], "relaxed_in": "PBEsol", "starting_structure": "a measured one from the Crystallography Open Database", "before_relaxation": {"space_group": "Cc", "cell": {"a": 12.723, "b": 7.453, "c": 12.67, "beta": 109.83}, "sites": [["Li", "4a", 0, 0.099, 0], ["Li", "4a", 0.2073, 0.306, 0.6514], ["In", "4a", 0.0189, 0.4084, 0.3067], ["In", "4a", 0.3421, 0.0711, 0.0029], ["Ge", "4a", 0.2721, 0.2323, 0.2472], ["Se", "4a", 0.0131, 0.2558, 0.4877], ["Se", "4a", 0.1963, 0.264, 0.0536], ["Se", "4a", 0.1995, 0.9772, 0.3009], ["Se", "4a", 0.2247, 0.4853, 0.3295], ["Se", "4a", 0.3947, 0.2253, 0.6164], ["Se", "4a", 0.4654, 0.248, 0.299]]}}, "measured": ["Measured at an unlisted temperature: a = 12.723 Å, b = 7.453 Å, c = 12.670 Å and β = 109.83° (Yin et al., Inorganic Chemistry, 2012; COD 4329226). The relaxed volume is 0.9% smaller. In the measured cell, the relaxed fractional coordinates put every atom within 0.17 Å of its measured place."], "notes_on_the_results": {"notes": ["Relaxed Li₂In₂GeSe₆: space group Cc, 22 atoms in the primitive cell, 25.45 Å³ per atom, 4.69 g/cm³", "Neighbours: Li1 has 5 Se (4 at 2.64 to 2.68 and 1 at 3.27 Å) [distorted LiSe₅ trigonal bipyramid]. Li2 has 4 Se (2 at 2.66, 1 at 2.67 and 1 at 2.69 Å) [LiSe₄, with angles of 88 to 123°]. In1 and In2 have 4 Se at 2.60 to 2.63 Å [InSe₄, with angles of 89 to 119°]. Ge has 4 Se (1 at 2.33, 2 at 2.34 and 1 at 2.35 Å) [GeSe₄ tetrahedron, angles 103 to 117°]. Se1 and Se5 have 2 In at 2.60 to 2.61 Å and 2 Li at 2.66 to 2.68 Å. Se2, Se3 and Se6 have 1 Ge at 2.33 to 2.34 Å, 1 In at 2.62 to 2.63 Å and 1 Li at 2.64 to 2.69 Å. Se4 has 1 Ge at 2.35 Å, 1 In at 2.62 Å and 2 Li at 2.66 and 3.27 Å. The shortest Li–Ge distance is 3.60 Å, In–Ge 3.64 Å and In–In 3.90 Å.", "DFT ends in this structure both from the starting structure and from a learned potential's guess.", "Formation energy: −0.669 eV per atom, from bcc Li (space group Im-3m), tetragonal In (space group I4/mmm), Ge (space group Fd-3m) and trigonal Se (space group P3_121).", "Magnetism: no moments survive from a start with parallel spins.", "Band gap (PBEsol): 1.17 eV, direct, at Γ."]}, "run_times": {"this_calculation": ["The learned potential PET-MAD, first guess at the structure, which DFT may not use (22 atoms): 12 s on 4 vCPUs (AMD EPYC).", "PBEsol single point, 3 runs (22 atoms): from 48 s (75 k-points) to 51 s (18 k-points, spin-polarised) on 4 vCPUs, summing to 2.5 min.", "PBEsol relaxation (22 atoms, 18 k-points, 7 steps): 11 s on 16 vCPUs (AMD EPYC).", "PBEsol relaxation (22 atoms, 15 k-points, 5 steps): 36 s on 4 vCPUs (Intel Xeon).", "PBEsol single point with band energies (22 atoms, 18 k-points, bands at 54 k-points): 26 s on 16 vCPUs (AMD EPYC).", "PBEsol single point with band energies, 2 runs (22 atoms, 18 k-points): 22 s (bands at 5 k-points) and 29 s (bands at 15 k-points) on 4 vCPUs (AMD EPYC).", "Together these used 26 vCPU-minutes."]}}